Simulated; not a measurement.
{"formula": "In(IO3)3", "space_group": "P6_3", "property": "lattice thermal conductivity", "of": {"temperature_K": 300}, "method": {"name": "the phonons' Boltzmann equation with three-phonon, four-phonon and isotope scattering, and wave-like tunnelling between branches, on forces from r²SCAN", "program": "The DFT code, phono3py 4.13 and FourPhonon 1.3, with our own scripts for the force constants", "known_error": "In our test of r²SCAN near 300 K on 44 crystals that are bonded in three dimensions, it lay typically 13% above single crystals' measured values and 50% above polycrystals', and one in ten was off by a factor of 2."}, "notes": ["The conductivity is a mean over directions, for the perfect lattice as it is at 0 K, whether or not that survives to this temperature.", "The force constants were fitted to the forces in 54 randomly displaced supercells, with Born charges found by perturbation theory with r²SCAN.", "The strongest bonds set the cubic forces' share, which says little of a loosely held atom.", "The carriers' medians are weighted by the heat that each mode carries, and that of the free path needn't be the product of the other two. These medians follow whichever modes still carry the heat, so more scattering can raise them.", "Branches are counted from the lowest at each wavevector.", "The phonons' mesh has 225 wavevectors, and a listed mode's share of the heat is that of all its equivalent wavevectors together. The modes nearest Γ also stand for the longer waves that the mesh misses, so their shares, and those of the lowest frequencies, depend on the mesh. The four-phonon rates are sampled at random, so the lifetime and share of a mode that is scattered mostly that way can be far off.", "Tunnelling between branches is in the conductivity, and is left out of the shares of the heat and of the medians.", "An element's sites are numbered in the order in which the structure lists them.", "Wavevectors q are in the reciprocal axes of the conventional cell.", "The values leave out spin–orbit coupling.", "The remaining notes are on the crystal's structure and ground state.", "A real form can lie above another if it is made at high pressure or temperature. DFT can also misrank two forms, as r²SCAN puts rutile above anatase, and hcp Co above bcc.", "The gap in r²SCAN is typically 20 to 30% too narrow, by our tests."], "caution": "The crystal's structure or ground state is in some doubt; see the notes after the results.", "structure": {"cell": {"a": 9.617, "c": 5.29}, "sites": [["In", "2b", "1/3", "2/3", 0], ["I", "6c", 0.0191, 0.3342, 0.6401], ["O", "6c", 0.0558, 0.2289, 0.8841], ["O", "6c", 0.12, 0.5389, 0.7743], ["O", "6c", 0.1822, 0.714, 0.2415]], "relaxed_in": "r²SCAN", "starting_structure": "a measured one from the Crystallography Open Database"}, "values": {"conductivity_W_per_m_K": 0.93, "conductivity_by_axis_W_per_m_K": {"a": 0.92, "b": 0.92, "c": 0.95}, "isotopically_pure_conductivity_W_per_m_K": 0.93, "conductivity_in_100_nm_grains_W_per_m_K": 0.82, "frequency_below_which_heat_is_carried_in_100_nm_grains_cm-1": {"50%": 32, "90%": 163}, "percent_of_heat_by_the_lowest_three_branches_in_100_nm_grains": 66, "lattice_thermal_diffusivity_mm2_per_s": 0.47, "isochoric_heat_capacity_MJ_per_m3_K": 1.96, "heat_carriers": {"median_free_path_nm": 11, "median_speed_km_per_s": 1.5, "median_lifetime_ps": 7.0, "percent_of_heat_capacity_that_carries_half_the_heat": 0.8}, "frequency_below_which_heat_is_carried_cm-1": {"50%": 28, "90%": 142}, "percent_of_heat_by_frequency_cm-1": {"0 to 25": 36, "25 to 50": 40, "50 to 75": 9, "75 to 100": 2, "100 to 125": 2, "125 to 150": 2, "150 to 175": 1, "175 to 200": 0, "200 to 225": 2, "225 to 250": 2, "over 250": 4}, "percent_of_heat_by_branch": {"1": 27, "2": 23, "3": 21, "4": 3, "5": 4, "6": 2, "7 to 78": 21}, "modes_that_carry_the_most_heat": [{"branch": 3, "at": "q = (1/5, 0, 0)", "equivalent_wavevectors": 6, "frequency_cm-1": 27, "speed_km_per_s": 2.9, "lifetime_ps": 13, "percent_of_heat": 8.7}, {"branch": 1, "at": "q = (1/5, 0, 1/9)", "equivalent_wavevectors": 12, "frequency_cm-1": 15, "speed_km_per_s": 1.7, "lifetime_ps": 23, "percent_of_heat": 8.7}, {"branch": 3, "at": "q = (0, 0, 1/9)", "equivalent_wavevectors": 2, "frequency_cm-1": 20, "speed_km_per_s": 2.8, "lifetime_ps": 31, "percent_of_heat": 5.8}, {"branch": 2, "at": "q = (1/5, 0, 0)", "equivalent_wavevectors": 6, "frequency_cm-1": 17, "speed_km_per_s": 1.9, "lifetime_ps": 16, "percent_of_heat": 4.6}, {"branch": 2, "at": "q = (1/5, 0, 1/9)", "equivalent_wavevectors": 12, "frequency_cm-1": 19, "speed_km_per_s": 1.5, "lifetime_ps": 14, "percent_of_heat": 4.3}, {"branch": 1, "at": "q = (1/5, 0, 0)", "equivalent_wavevectors": 6, "frequency_cm-1": 13, "speed_km_per_s": 1.4, "lifetime_ps": 22, "percent_of_heat": 3.5}, {"branch": 3, "at": "q = (1/5, 0, 1/9)", "equivalent_wavevectors": 12, "frequency_cm-1": 35, "speed_km_per_s": 1.8, "lifetime_ps": 6.0, "percent_of_heat": 2.6}, {"branch": 1, "at": "q = (0, 0, 1/9)", "equivalent_wavevectors": 2, "frequency_cm-1": 14, "speed_km_per_s": 2.0, "lifetime_ps": 25, "percent_of_heat": 2.4}], "heat_capacity_weighted_anharmonic_linewidth_percent_of_frequency": 3.1, "cubic_forces_at_classical_thermal_displacements_percent_of_harmonic": 16, "four_phonon_percent_of_heat_carrying_phonons_scattering": 18, "tunnelling_percent_of_conductivity": 33}, "ground_state": {"method": "r²SCAN", "program": "dft", "energy_above_hull_meV_per_atom": 9, "magnetic_order": "none"}, "notes_on_the_results": {"notes": ["The conductivity would be 16% higher without four-phonon scattering, and unchanged in the relaxation-time approximation.", "Our own correction for the longest sound waves, which phono3py's mesh samples poorly, gives 11% of the conductivity.", "The grains' walls are taken to scatter every phonon. The conductivity in grains includes 0.31 W/(m K) of tunnelling, which was calculated again with the walls' scattering added to the modes' widths.", "Tunnelling isn't calculated again for the mean values without four-phonon scattering and with one isotope of each element, but is held at 0.31 W/(m K).", "By the fitted force constants, the lowest optical mode at Γ is 46 cm⁻¹, with 49% of its kinetic energy on I, 33% on O (25% on O1) and 18% on In; and the lowest mode of the waves that double the cell, at M, is 22 cm⁻¹, moving the atoms mostly perpendicular to c, with 58% of its kinetic energy on I, 23% on O and 20% on In. Under 40 cm⁻¹ the fit can be off by tens of cm⁻¹, and can hide a weak instability. A mode can be low because its atoms are heavy, so these shares needn't show which atom is held most loosely.", "A separate calculation of its harmonic spectrum, by frozen waves, found no imaginary mode at its own wavevectors.", "The remaining notes are on the crystal's structure and ground state.", "The crystal lies 9 meV per atom above another structure of this formula, a measured one (COD 4503557) in space group R-3."]}, "run_times": {"this_property": ["Drawing of randomly displaced supercells: 2 s on 4 vCPUs (AMD EPYC).", "r²SCAN single point, 58 runs: from 7 s (78 atoms, 3 k-points) to 85 s (130 atoms, 4 k-points) on 16 vCPUs (Intel Xeon), summing to 24 min.", "r²SCAN DFPT permittivity and Born charges with their ground state (26 atoms, 45 k-points, further k-points of its own for the field's response): 21 s on 16 vCPUs (Intel Xeon).", "phono3py and FourPhonon, phonon Boltzmann transport with three-phonon scattering and randomly sampled four-phonon processes, after a fit of force constants to given forces (26 atoms, 225 three-phonon q-points): 3.2 min on 16 vCPUs (Intel Xeon).", "Together these used 7.3 vCPU-hours."]}}